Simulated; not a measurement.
{"material": "amorphous Si₀.₉Ti₀.₁O₁.₇₁N₀.₁₉ on Si₃Ge", "family": "amorphous insulators on silicon, germanium and other cubic channels", "design": {"channel": "Si3Ge", "host": "Si", "guest": "Ti", "share": 0.1, "nitrogen": 0.1}, "what": "one cell of amorphous Si₀.₉Ti₀.₁O₁.₇₁N₀.₁₉", "formula": "Ti4N8O68Si36", "method": "Quenched from the melt with the learned potential PET-MAD, which also gave the vibrations, and relaxed with its cell in r²SCAN (our DFT code). The gap with vibrations is from one snapshot, so its difference from the gap at rest is noisy. A gap is at Γ. It passes over one filled level for every 20 anions, and up to as many empty ones that are spread over fewer than ten atoms. The optical permittivity is from r²SCAN in VASP.", "check_against_measurements": {"summary": "This method failed its check, against internal photoemission from one group on 12 channels and photoemission from seven groups on silicon. Between channels, a change in the insulator's conduction edge over the channel's valence edge was 0.68 eV off (root mean square), where 0.5 was allowed and predicting no change gives 0.70. A change of insulator was 0.69 eV off for electrons, against 0.64, and 0.87 for holes, against 0.92. Without silica, both were about twice as far off as predicting no change. Against internal photoemission, the conduction edges of insulators other than silica lay 0.5 eV too low on silicon, on average, and 0.5 eV too high on germanium. Barriers for holes were 0.7 eV too high on average, and Al₂O₃'s and HfO₂'s on silicon 0.9 to 2.3 eV too high. Nine of the alloy channels weren't compared, SiGe among them. The channel's gap, which the barrier for electrons subtracts, is unchecked, as are the density, the permittivity and the bonds.", "properties": {}}, "caveats": ["By our own rule, a cell is partly crystallised if its cations' strongest Bragg peak is over half a perfect crystal's. Glassy ones have 0.15 to 0.4 of it, and some lie between.", "The hybrid's gaps of these glasses can miss those of real films by about 2 eV either way. Silica's is 9.9 eV against a measured 8.9 (Afanas'ev and Stesmans, 2000)."], "quench_ps": 13.8, "partly_crystallised": false, "density_g_cm3": 2.306, "optical_permittivity_zz": 2.413, "gap_ev": {"r2scan": 4.135, "hse06": 5.402, "dielectric_dependent_pbe0": 7.881, "dielectric_dependent_pbe0_with_vibrations": 7.53}, "cations": {"Si": {"anions_around": 3.972, "median_bond_angstrom": 1.625}, "Ti": {"anions_around": 4.75, "median_bond_angstrom": 1.854}}, "largest_force_left_ev_angstrom": 0.026, "structure_from_learned_potential": {"lattice_angstrom": [[12.025, 0.0, 0.0], [0.0, 12.025, 0.0], [0.0, 0.0, 12.025]], "sites_fractional": [["O", 0.782, 0.1784, 0.7955], ["Ti", 0.9522, 0.9555, 0.403], ["O", 0.9341, 0.18, 0.6415], ["Si", 0.0984, 0.0689, 0.8226], ["Si", 0.1062, 0.8678, 0.258], ["O", 0.8898, 0.6399, 0.3317], ["O", 0.7066, 0.475, 0.6832], ["Si", 0.4882, 0.2307, 0.2717], ["Si", 0.0113, 0.8256, 0.8459], ["O", 0.2816, 0.2602, 0.0572], ["O", 0.8509, 0.6452, 0.655], ["O", 0.7447, 0.4923, 0.2725], ["N", 0.5219, 0.5689, 0.7917], ["O", 0.297, 0.824, 0.0276], ["Si", 0.5899, 0.9932, 0.946], ["N", 0.9617, 0.5991, 0.1231], ["O", 0.4683, 0.7114, 0.4395], ["Si", 0.5267, 0.9934, 0.1981], ["O", 0.1428, 0.0873, 0.0916], ["O", 0.3162, 0.2781, 0.7223], ["O", 0.6642, 0.2889, 0.5752], ["Ti", 0.275, 0.4101, 0.3648], ["O", 0.6405, 0.6604, 0.5811], ["Si", 0.4254, 0.523, 0.7023], ["O", 0.2178, 0.4208, 0.2154], ["O", 0.1947, 0.135, 0.8891], ["Si", 0.7725, 0.5863, 0.3675], ["Si", 0.9862, 0.6492, 0.6634], ["O", 0.1349, 0.3906, 0.85], ["Si", 0.3608, 0.6414, 0.4805], ["O", 0.0401, 0.6597, 0.5392], ["Si", 0.9076, 0.2109, 0.7694], ["Si", 0.4478, 0.5723, 0.1089], ["O", 0.1044, 0.2008, 0.506], ["N", 0.4822, 0.4062, 0.6372], ["Si", 0.6668, 0.2053, 0.8547], ["O", 0.1383, 0.4073, 0.4286], ["O", 0.3757, 0.3081, 0.2571], ["O", 0.3405, 0.051, 0.017], ["O", 0.6182, 0.8584, 0.4867], ["Si", 0.2275, 0.3796, 0.7502], ["O", 0.8322, 0.8727, 0.4286], ["Si", 0.5983, 0.7275, 0.471], ["O", 0.9287, 0.3417, 0.7859], ["Si", 0.1695, 0.3174, 0.5244], ["O", 0.476, 0.1874, 0.5829], ["Si", 0.893, 0.4936, 0.0472], ["Si", 0.1145, 0.6991, 0.4351], ["O", 0.1024, 0.6257, 0.3218], ["O", 0.7186, 0.1544, 0.1953], ["O", 0.027, 0.8071, 0.1669], ["N", 0.5744, 0.0538, 0.0745], ["Si", 0.6337, 0.1804, 0.0965], ["Si", 0.5878, 0.2009, 0.506], ["O", 0.481, 0.9155, 0.9243], ["O", 0.9881, 0.4479, 0.289], ["O", 0.5521, 0.27, 0.1579], ["O", 0.0874, 0.9374, 0.8509], ["O", 0.5505, 0.2583, 0.3866], ["Si", 0.0428, 0.1188, 0.5919], ["O", 0.6123, 0.3103, 0.7925], ["O", 0.6516, 0.0863, 0.482], ["O", 0.0359, 0.7489, 0.9554], ["O", 0.3819, 0.4576, 0.0791], ["N", 0.4369, 0.8943, 0.1539], ["O", 0.6266, 0.95, 0.2776], ["O", 0.3057, 0.4881, 0.76], ["O", 0.244, 0.7099, 0.4684], ["O", 0.0714, 0.2401, 0.2259], ["Si", 0.6799, 0.5077, 0.1584], ["Si", 0.7804, 0.8144, 0.9269], ["Si", 0.3948, 0.2938, 0.6085], ["N", 0.7468, 0.5102, 0.0405], ["O", 0.7817, 0.5254, 0.4858], ["O", 0.9248, 0.1074, 0.1509], ["O", 0.8707, 0.2697, 0.2895], ["O", 0.9292, 0.373, 0.1009], ["O", 0.4648, 0.0981, 0.2632], ["Si", 0.24, 0.1383, 0.0148], ["Si", 0.8384, 0.1466, 0.2474], ["Si", 0.7452, 0.5781, 0.6053], ["Ti", 0.6134, 0.5958, 0.8988], ["O", 0.8804, 0.8576, 0.8468], ["O", 0.6734, 0.6771, 0.3683], ["O", 0.1411, 0.3681, 0.6452], ["O", 0.032, 0.7555, 0.7329], ["O", 0.8408, 0.0594, 0.35], ["N", 0.0658, 0.9999, 0.2811], ["O", 0.5524, 0.5271, 0.1868], ["O", 0.9835, 0.1337, 0.8497], ["O", 0.2333, 0.8275, 0.2406], ["O", 0.3828, 0.6114, 0.6083], ["O", 0.9476, 0.501, 0.9247], ["Si", 0.3106, 0.3613, 0.1415], ["Si", 0.0105, 0.442, 0.8214], ["Si", 0.0553, 0.1076, 0.1903], ["Si", 0.6168, 0.3728, 0.6715], ["O", 0.0016, 0.0072, 0.5312], ["O", 0.7013, 0.9206, 0.9462], ["O", 0.5937, 0.0919, 0.8539], ["O", 0.6841, 0.2361, 0.9861], ["N", 0.3087, 0.313, 0.4977], ["O", 0.512, 0.631, 0.0093], ["O", 0.0687, 0.8217, 0.3863], ["Si", 0.3346, 0.794, 0.158], ["Si", 0.3874, 0.9258, 0.0202], ["O", 0.1259, 0.0833, 0.6916], ["O", 0.0232, 0.537, 0.7269], ["Si", 0.99, 0.5785, 0.2629], ["Ti", 0.6998, 0.9596, 0.4106], ["Si", 0.9668, 0.7332, 0.0711], ["Si", 0.9707, 0.3332, 0.2247], ["O", 0.3711, 0.6645, 0.1727], ["O", 0.3495, 0.5343, 0.3989], ["O", 0.8409, 0.7771, 0.0441], ["O", 0.7096, 0.7141, 0.8747]]}, "structure_after_r2scan": {"lattice_angstrom": [[12.005, 0.045, -0.123], [0.045, 11.897, 0.021], [-0.123, 0.021, 12.116]], "sites_fractional": [["O", 0.7841, 0.1727, 0.8051], ["Ti", 0.9537, 0.9542, 0.4026], ["O", 0.9296, 0.176, 0.646], ["Si", 0.1026, 0.0678, 0.8223], ["Si", 0.1097, 0.8684, 0.2589], ["O", 0.8881, 0.6464, 0.3286], ["O", 0.71, 0.4733, 0.6768], ["Si", 0.4872, 0.2297, 0.2699], ["Si", 0.0115, 0.8254, 0.8468], ["O", 0.2739, 0.263, 0.0581], ["O", 0.8506, 0.6479, 0.6525], ["O", 0.7473, 0.4952, 0.2701], ["N", 0.529, 0.5626, 0.7936], ["O", 0.2939, 0.8244, 0.0318], ["Si", 0.5854, 0.9936, 0.9455], ["N", 0.9625, 0.6, 0.1232], ["O", 0.4654, 0.7134, 0.4393], ["Si", 0.5305, 0.9907, 0.1971], ["O", 0.1337, 0.0907, 0.0857], ["O", 0.3173, 0.276, 0.7183], ["O", 0.6652, 0.2873, 0.5734], ["Ti", 0.2724, 0.41, 0.3656], ["O", 0.6395, 0.659, 0.5772], ["Si", 0.4288, 0.5213, 0.7036], ["O", 0.2164, 0.4258, 0.2158], ["O", 0.2016, 0.1316, 0.8881], ["Si", 0.773, 0.5902, 0.3652], ["Si", 0.9858, 0.6499, 0.6635], ["O", 0.1376, 0.3881, 0.8464], ["Si", 0.3615, 0.6417, 0.4844], ["O", 0.0401, 0.6609, 0.5411], ["Si", 0.9071, 0.2082, 0.7731], ["Si", 0.4476, 0.5712, 0.1074], ["O", 0.096, 0.2032, 0.5081], ["N", 0.4824, 0.4045, 0.6355], ["Si", 0.6668, 0.2047, 0.8564], ["O", 0.1364, 0.4076, 0.4262], ["O", 0.3719, 0.3052, 0.2565], ["O", 0.3384, 0.0524, 0.0305], ["O", 0.6184, 0.8599, 0.4854], ["Si", 0.2294, 0.3793, 0.7474], ["O", 0.8351, 0.8703, 0.4288], ["Si", 0.5966, 0.7283, 0.4684], ["O", 0.9275, 0.3408, 0.7876], ["Si", 0.1674, 0.3172, 0.5233], ["O", 0.4779, 0.1847, 0.579], ["Si", 0.8943, 0.4941, 0.0466], ["Si", 0.1138, 0.699, 0.4379], ["O", 0.1012, 0.6253, 0.3255], ["O", 0.7153, 0.1583, 0.1972], ["O", 0.0308, 0.8068, 0.1676], ["N", 0.5745, 0.0526, 0.0742], ["Si", 0.6305, 0.1815, 0.0962], ["Si", 0.588, 0.2005, 0.5029], ["O", 0.4742, 0.9175, 0.926], ["O", 0.9842, 0.45, 0.29], ["O", 0.5468, 0.2705, 0.156], ["O", 0.0907, 0.9354, 0.8508], ["O", 0.5488, 0.2603, 0.3848], ["Si", 0.039, 0.119, 0.5939], ["O", 0.6177, 0.3105, 0.7892], ["O", 0.6541, 0.0864, 0.4771], ["O", 0.0367, 0.7484, 0.9564], ["O", 0.3797, 0.4566, 0.0797], ["N", 0.4405, 0.8903, 0.1546], ["O", 0.6333, 0.9459, 0.2745], ["O", 0.3092, 0.4873, 0.7593], ["O", 0.2433, 0.7095, 0.4733], ["O", 0.0711, 0.2407, 0.228], ["Si", 0.682, 0.5078, 0.1557], ["Si", 0.7814, 0.8164, 0.9254], ["Si", 0.395, 0.291, 0.606], ["N", 0.7469, 0.5116, 0.0385], ["O", 0.7854, 0.5284, 0.4826], ["O", 0.9212, 0.1092, 0.1508], ["O", 0.8708, 0.2706, 0.2907], ["O", 0.9282, 0.3722, 0.1019], ["O", 0.4687, 0.0953, 0.2624], ["Si", 0.2363, 0.1388, 0.0168], ["Si", 0.837, 0.1476, 0.2473], ["Si", 0.7467, 0.578, 0.6012], ["Ti", 0.6153, 0.5968, 0.9035], ["O", 0.8805, 0.86, 0.8468], ["O", 0.6703, 0.6792, 0.3658], ["O", 0.143, 0.3731, 0.6415], ["O", 0.0313, 0.7557, 0.7344], ["O", 0.8423, 0.0585, 0.3481], ["N", 0.0679, 0.0011, 0.2802], ["O", 0.5544, 0.5251, 0.1839], ["O", 0.9892, 0.1338, 0.8521], ["O", 0.2373, 0.827, 0.2445], ["O", 0.3877, 0.6143, 0.6117], ["O", 0.9514, 0.4995, 0.9267], ["Si", 0.3066, 0.3627, 0.1429], ["Si", 0.0113, 0.4407, 0.8226], ["Si", 0.0532, 0.1086, 0.1887], ["Si", 0.6188, 0.3721, 0.6684], ["O", 0.0009, 0.006, 0.5318], ["O", 0.6972, 0.9201, 0.9423], ["O", 0.5888, 0.094, 0.8544], ["O", 0.68, 0.2379, 0.9871], ["N", 0.3055, 0.3085, 0.4963], ["O", 0.5089, 0.6302, 0.0075], ["O", 0.0712, 0.8232, 0.3863], ["Si", 0.3357, 0.7931, 0.1607], ["Si", 0.3851, 0.9256, 0.024], ["O", 0.1261, 0.0843, 0.6922], ["O", 0.0214, 0.5363, 0.7282], ["Si", 0.988, 0.5814, 0.2632], ["Ti", 0.7022, 0.9578, 0.4092], ["Si", 0.9689, 0.735, 0.071], ["Si", 0.9694, 0.3342, 0.2264], ["O", 0.3722, 0.662, 0.1738], ["O", 0.3497, 0.5319, 0.4056], ["O", 0.8429, 0.7817, 0.0433], ["O", 0.7126, 0.7127, 0.8743]]}, "run_times": ["r²SCAN and HSE06 on the channel's crystal in our DFT code (8 atoms): 120 s on 16 vCPUs (Intel Xeon).", "melt, quench and vibrations of the glass with PET-MAD, 6 runs (116 atoms): 2,760 to 3,113 s each on 4 vCPUs (AMD EPYC).", "r²SCAN relaxation of the glass in our DFT code, 6 runs (116 atoms): 142 to 260 s each on 16 vCPUs (AMD EPYC).", "levels of the glass in our DFT code, once with HSE06 and twice with dielectric-dependent PBE0, 6 runs (116 atoms): 180 to 379 s each on 16 vCPUs (AMD EPYC, Intel Xeon).", "melt and quench of the insulator on the channel with PET-MAD, 10 runs (237 atoms): 1,111 to 1,862 s each on 16 vCPUs (AMD EPYC).", "r²SCAN relaxation of the stack in our DFT code, 10 runs (237 atoms): 158 to 699 s each on 16 vCPUs (AMD EPYC, Intel Xeon)."]}